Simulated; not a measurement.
{"formula": "Ca4IrSb", "space_group": "C2/c", "property": "magnetic ground state among collinear orders", "method": {"name": "r²SCAN", "program": "dft", "known_error": "On metals with no moment on V to Ni or in an f shell in our tests, it told rightly whether a magnet has a net moment or is an antiferromagnet in 4 of 7, gave moments to 7 of 18 that have no magnetic order, and made weak magnets' moments several times too large. Its competing phases and elements may have used any of our builds. Put on one zero, their energies agreed within 0.13 meV per atom in nine of ten, but about one magnetic run in fifty ended in another state."}, "notes": ["The moments are spins alone, and a site's is that within a sphere whose radius is about 0.4 of its atom's shortest bond.", "The values with spin–orbit coupling rest on a further run, with no atom moved and the spins started along c. All the others leave it out.", "The polarisation is averaged over about 0.1 eV."], "caution": "Some of these results are doubtful; see the notes after them.", "values": {"magnetic_order": "ferromagnetic", "kind_of_order_is_decided_in_this_method": false, "net_moment_μB_per_formula_unit": 0.25, "magnetisation_T": 0.016, "site_moments_μB": {"Ir": 0.04}, "spin_polarisation_at_fermi_level_percent": 4, "with_spin_orbit": {"net_spin_moment_μB_per_formula_unit": 0.22}, "without_it_on_the_same_k_points": {"net_spin_moment_μB_per_formula_unit": 0.21}, "list_of_orders": [{"order": "parallel spins", "energy_meV_per_magnetic_atom": 0}, {"order": "no moments", "energy_meV_per_magnetic_atom": 22}]}, "structure": {"cell": {"a": 9.355, "b": 13.842, "c": 6.336, "beta": 118.74}, "sites": [["Ca", "8f", 0.1144, 0.1682, 0.0778], ["Ca", "8f", 0.2205, 0.4396, 0.3073], ["Ir", "4e", 0, 0.0009, 0.25], ["Sb", "4e", 0, 0.6339, 0.25]], "relaxed_in": "r²SCAN", "starting_structure": "a calculated one from the Alexandria database"}, "ground_state": {"method": "r²SCAN", "program": "dft", "energy_above_hull_meV_per_atom": 44}, "notes_on_the_results": {"notes": ["By their coarse meshes of k-points, the list's energies can be several meV off.", "The magnetic order is undecided, since a rougher run with opposed spins, which are slight within the atomic spheres, ended near or below parallel spins and wasn't followed up. The values are for the lowest of the other states. DFT often gives a metal weak moments that the real one lacks, so this one's may not be real.", "No state is clearly lower than this one, of those found from eight collinear starts. The list's distances and energies, per Ir, are from rougher runs with fewer k-points, on the structure relaxed from parallel spins. With the two compared states relaxed and with the full k-points, the best other state lies 19.8 meV per Ir higher. Most of the moment lies outside the spheres of the atoms that count as magnetic, so these energies aren't couplings between those atoms' spins. One rougher run, whose opposed spins are slight within the atomic spheres, ended 3.2 meV per Ir above parallel spins, and isn't counted among the other states. So parallel spins may lead by less or not at all."]}}